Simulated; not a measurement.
{"formula": "Ba2ZnO3", "space_group": "C2/c", "property": "dielectric response", "method": {"name": "r²SCAN perturbation theory, at 0 K", "program": "dft", "known_error": "In our tests against measurements, in r²SCAN, electronic permittivities of main-group and closed-shell compounds were typically 4% too high (65 crystals), and static ones under 20 were 4% off (85, mostly measured at room temperature)."}, "notes": ["The indices and the reflectance, at normal incidence, hold well below the gap and above the vibrations, and the polarisability is by Clausius and Mossotti's relation. A single permittivity is a mean over directions, and the single index and the reflectance follow from the mean electronic permittivity. The principal indices are listed lowest first, and the birefringence is their spread.", "Tensors have x along a and y in the plane of a and b, and a Born tensor is that of the atom at its site's listed position, with a row for each direction of the field. An element's sites are numbered in the structure's order.", "The listed frequencies are harmonic, at Γ and transverse, with each degenerate set given once. Stability away from Γ wasn't calculated.", "The remaining notes are on the crystal's structure and ground state.", "A crystal with this formula and space group has been made, but this one began from another, predicted structure, and needn't have the same arrangement of atoms.", "The gap in r²SCAN is typically 20 to 30% too narrow, by our tests."], "structure": {"cell": {"a": 10.648, "b": 6.598, "c": 6.818, "beta": 112.9}, "sites": [["Ba", "8f", 0.1628, 0.1643, 0.1909], ["Zn", "4e", 0, 0.6003, 0.25], ["O", "4e", 0, 0.8922, 0.25], ["O", "8f", 0.1588, 0.4783, 0.447]], "relaxed_in": "r²SCAN", "starting_structure": "a calculated one from the Alexandria database"}, "values": {"static_permittivity": 15.5, "electronic_permittivity": 3.89, "ionic_permittivity": 11.6, "refractive_index": 1.97, "principal_refractive_indices": [1.96, 1.974, 1.983], "birefringence": 0.023, "reflectance_below_the_gap": 0.107, "electronic_polarisability_Å3_per_formula_unit": 12.9, "static_permittivity_tensor": [[15.3, 0, -2.5], [0, 14.7, 0], [-2.5, 0, 16.3]], "electronic_permittivity_tensor": [[3.86, 0, 0.02], [0, 3.93, 0], [0.02, 0, 3.88]], "born_charges_e": [{"site": "Ba", "mean": 2.66, "tensor": [[2.5, -0.1, -0.08], [0.02, 2.67, -0.16], [-0.08, -0.16, 2.8]]}, {"site": "Zn", "mean": 1.73, "tensor": [[1.57, 0, 0.51], [0, 2.0, 0], [0.52, 0, 1.64]]}, {"site": "O1", "mean": -2.36, "tensor": [[-2.16, 0, -0.13], [0, -2.73, 0], [-0.1, 0, -2.19]]}, {"site": "O2", "mean": -2.35, "tensor": [[-2.21, 0.19, -0.11], [0.21, -2.3, 0.05], [-0.13, 0.04, -2.52]]}], "infrared_active_frequencies_cm-1": [88, 109, 111, 117, 159, 166, 177, 190, 204, 222, 257, 304, 489, 539, 557], "permittivity_that_each_adds": [0.02, 0.23, 0.03, 0.09, 1.77, 3.09, 2.55, 0.44, 1.1, 0.76, 0.51, 0.42, 0.26, 0.3, 0.01], "other_optical_frequencies_cm-1": [21, 86, 97, 113, 118, 119, 131, 158, 176, 188, 199, 231, 233, 274, 313, 469, 552, 564], "highest_polar_longitudinal_frequency_cm-1": 615}, "ground_state": {"method": "r²SCAN", "program": "dft", "energy_above_hull_meV_per_atom": 48, "magnetic_order": "none"}, "notes_on_the_results": {"notes": ["Of the 11.6 that the ions add to the mean permittivity, 3.09 comes from the vibration at 166 cm⁻¹ (kinetic energy 78% O and 19% Ba), 2.55 from that at 177 cm⁻¹ (46% O, 29% Ba and 25% Zn) and 1.77 from that at 159 cm⁻¹ (39% Zn, 35% Ba and 26% O). The lowest vibration that adds 0.1 or more is at 109 cm⁻¹ (70% Zn and 21% Ba), and adds 0.23. The polar vibrations' mean frequency, weighted by what each adds and taken over inverse squares, is 179 cm⁻¹.", "The lowest optical vibration's kinetic energy is 54% Zn and 39% Ba, and the highest one's 100% O.", "The structure's symmetry forbids piezoelectricity.", "The remaining notes are on the crystal's structure and ground state.", "The crystal lies 48 meV per atom above another structure of this formula, a measured one (COD 2002534) in space group C2/c too but with its atoms arranged differently."]}, "run_times": {"this_property": ["r²SCAN DFPT Γ-point phonons, permittivity and Born charges with their ground state (12 atoms, 48 k-points, further k-points of its own for the field's response): 26 s on 16 vCPUs (AMD EPYC)."]}}